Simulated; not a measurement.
{"formula": "CaCuBi", "space_group": "P6_3/mmc", "property": "surface energy and work function", "of": {"face": "(0 0 0 1)", "termination": "half a plane of Ca, with CuBi at 2.05 Å beneath it as cut"}, "method": {"name": "r²SCAN+rVV10 on a slab", "program": "dft", "known_error": "In our r²SCAN tests, work functions were 0.2 eV too low on average and up to 0.7 (37 faces of 16 crystals), and five elements' mean surface energies within 21% of measurement; compounds' are untested."}, "notes": ["The surface stress is rough: in our test on one face of a metal, it went from 0.8 to 1.9 N/m with the mesh and the thickness.", "The cut leaves half of one plane on each side, and a face that ends in a whole plane can have very different values.", "The cut breaks 16.8 Ca–Bi (3.33 Å) and 16.8 Ca–Cu (3.33 Å) bonds per nm², for the two new faces together.", "The slab is bare and stoichiometric. A learned potential (PET-OMat) chose its cut and starting positions, from which r²SCAN+rVV10 relaxed it, with its middle held. A reconstruction may have been missed, and no other thickness was tried.", "The values leave out spin–orbit coupling."], "caution": "The crystal's structure or ground state is in some doubt; see the notes after the results.", "structure": {"cell": {"a": 4.538, "c": 8.198}, "sites": [["Ca", "2a", 0, 0, 0], ["Cu", "2c", "1/3", "2/3", 0.25], ["Bi", "2d", "1/3", "2/3", 0.75]], "relaxed_in": "r²SCAN+rVV10", "starting_structure": "a calculated one from the Materials Project", "slab": {"atoms": 24, "thickness_A": 16.4, "surface_cell": {"a": 4.54, "b": 7.86, "gamma": 90.0}}}, "values": {"surface_energy_J_per_m2": 0.94, "work_function_eV": 1.79, "tensile_surface_stress_averaged_over_directions_N_per_m": -0.4, "outer_atoms_move_out_from_slab_middle_A": {"Ca": -0.47}}, "ground_state": {"method": "r²SCAN+rVV10", "program": "dft", "energy_above_hull_meV_per_atom": 53, "magnetic_order": "none"}, "notes_on_the_results": {"notes": ["The remaining notes are on the crystal's structure and ground state.", "The ground state's bands, in r²SCAN+rVV10, touch or overlap only slightly, and that functional can close a real gap.", "Spin–orbit coupling takes the ground state's density of states at the Fermi level from 0.03 to 0.06 per eV per atom."]}, "run_times": {"this_property": ["The learned potential PET-OMat, first guess at the structure, which DFT may not use (6 atoms): 9 s on 4 vCPUs (AMD EPYC).", "The learned potential PET-OMat, screening and relaxations of candidate slabs, 3 runs (at most 112 atoms): from 28 s (1 face) to 4.0 min (13 faces) on 16 vCPUs, summing to 5.2 min.", "r²SCAN+rVV10 relaxation in a fixed cell, 4 runs (cell with vacuum): from 36 s (24 atoms, 40 k-points, 4 steps) to 70 s (24 atoms, 40 k-points, 7 steps) on 16 vCPUs (AMD EPYC), summing to 3.5 min.", "r²SCAN+rVV10 single point, 5 runs: from 16 s (12 atoms, 672 k-points) to 47 s (30 atoms, 60 k-points, cell with vacuum) on 16 vCPUs (AMD EPYC), summing to 2.9 min.", "r²SCAN+rVV10 single point, 2 runs (6 atoms): 48 s (1,428 k-points) and 77 s (1,380 k-points) on 4 vCPUs (AMD EPYC).", "r²SCAN+rVV10 single point with band energies (24 atoms, 84 k-points, bands at 22 k-points, cell with vacuum): 62 s on 16 vCPUs (AMD EPYC).", "Together these used 3.5 vCPU-hours.", "These runs were for 4 cuts of its faces together."]}}